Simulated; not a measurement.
{"formula": "MnTeS", "space_group": "R-3m", "property": "relaxed structure and formation energy", "method": {"name": "r²SCAN+rVV10", "program": "dft", "known_error": "On layered crystals in our tests, it missed measured formation enthalpies by 0.08 eV per atom and volumes by 1.9% on average. Its competing phases and elements may have used any of our builds. Put on one zero, their energies agreed within 0.13 meV per atom in nine of ten, but about one magnetic run in fifty ended in another state."}, "notes": ["A learned potential took the relaxation's first steps, and DFT finished it. No distortion of lower symmetry was looked for, except any that an order of spins or orbitals brings, so the crystal may be unstable against one.", "The values with spin–orbit coupling rest on a further run, with no atom moved and the spins started along c. All the others leave it out.", "The hull is built from a list of measured and predicted phases of these elements, in the same method. Most of those were relaxed by a learned potential and then loosely by DFT, which in a few left the potential's cell as it was.", "In our tests the cohesive energies of 22 transition metals missed by 0.4 eV per atom on average, and a compound carries its elements' errors in proportion.", "The states at the Fermi level are averaged over about 0.1 eV.", "Without a U, r²SCAN+rVV10 can turn an insulating sulfide or selenide with moments into a metal, as r²SCAN did GaV₄S₈ in our tests, though most such metals had no gap in HSE06 either.", "r²SCAN+rVV10 can give a metal moments that are too large, or that the real one lacks, and can choose the wrong order.", "r²SCAN's large moments on Mn made several metals' volumes over 5% too large in our tests."], "caution": "Some of these results are doubtful; see the notes after them.", "values": {"formation_energy_eV_per_atom": -0.57, "energy_above_hull_meV_per_atom": 165, "cohesive_energy_eV_per_atom": 3.58, "band_gap_eV": 0.0, "states_at_fermi_level_per_eV_per_atom": 0.3, "unenhanced_sommerfeld_coefficient_mJ_per_K2_per_mol_of_atoms": 0.71, "density_g_per_cm3": 5.39, "volume_Å3_per_atom": 22.05, "magnetic_order": "antiferromagnetic", "kind_of_order_is_decided_in_this_method": false, "net_moment_μB_per_formula_unit": 0.0, "formation_energy_with_spin_orbit_eV_per_atom": -0.57, "band_gap_with_spin_orbit_eV": 0.0, "states_at_fermi_level_with_spin_orbit_per_eV_per_atom": 0.3, "dimensions_of_bonding": 2, "is_polar": false, "nearest_neighbours_Å": {"Mn–S": 2.37, "Mn–Te": 2.69}, "neighbours": {"Mn": "3 S at 2.37 Å and 3 Te at 2.69 Å [MnS₃Te₃ octahedron, angles 84 to 99°]", "Te": "3 Mn at 2.69 Å", "S": "3 Mn at 2.37 Å"}, "shortest_distances_of_other_pairs_Å": {"Mn–Mn": 3.59}, "lowest_mixture_of_other_formulas": [{"formula": "MnS", "space_group": "F-43m", "share_of_atoms": 0.667, "formation_energy_eV_per_atom": -1.103, "structure_is_from": "the Materials Project"}, {"formula": "Te", "share_of_atoms": 0.333}], "energy_above_that_mixture_meV_per_atom": 165}, "structure": {"cell": {"a": 3.591, "c": 35.537}, "sites": [["Mn", "6c", 0, 0, 0.0699], ["Te", "6c", 0, 0, 0.2151], ["S", "6c", 0, 0, 0.371]], "relaxed_in": "r²SCAN+rVV10", "before_relaxation": {"source": "a calculated one from the Alexandria database", "space_group": "C2/m", "cell": {"a": 6.148, "b": 3.553, "c": 12.903, "beta": 98.52}, "sites": [["Mn", "4i", 0.065, 0, 0.2066], ["Te", "4i", 0.2256, 0, 0.6557], ["S", "4i", 0.3708, 0, 0.1176]]}}, "notes_on_the_results": {"notes": ["The crystal's relaxation began in space group C2/m with 6 atoms in the primitive cell, and ended within 0.03 Å of the higher symmetry of space group R-3m.", "Through its 3 Te and 3 S, Mn shares edges with 6 Mn.", "The strongest bonds, judged by their lengths, form layers, and the shortest contact between those is S–S at 3.39 Å.", "The formation energy is relative to antiferromagnetic δ-Mn (lower in r²SCAN+rVV10 than its usual form), trigonal Te and orthorhombic S₈.", "Another structure of this formula, one built by analogy with a form of ReTeS, in space group F-43m, lies 50 meV per atom below the crystal. That structure has a formation energy of −0.620 eV per atom and 22.4 Å³ per atom, and is listed with 12 atoms in its primitive cell. On its own mesh of k-points, that structure's gap is 0.1 eV in r²SCAN+rVV10 (a full calculation may find another magnetic order, and a gap that differs by about 1 eV).", "The MnS in the mixture lies 13 meV per atom below its usual form, which is in space group Fm-3m (COD 9008675).", "The magnetic order is undecided, since the lowest states are too close to rank with confidence."]}, "run_times": {"relaxation_and_ground_state": ["The learned potential PET-OMat, first guess at the structure, which DFT may not use (6 atoms): 10 s on 4 vCPUs (AMD EPYC).", "r²SCAN+rVV10 single point (6 atoms, 98 k-points, spin-polarised): 14 s on 4 vCPUs (Intel Xeon).", "r²SCAN+rVV10 single point, 25 runs (spin-polarised, light settings): from 7 s (6 atoms, 363 k-points) to 48 s (24 atoms, 144 k-points) on 16 vCPUs (Intel Xeon), summing to 6.4 min.", "r²SCAN+rVV10 relaxation, 7 runs (spin-polarised): from 21 s (6 atoms, 288 k-points, 6 steps) to 47 s (12 atoms, 384 k-points, 4 steps) on 16 vCPUs (Intel Xeon), summing to 4.0 min.", "r²SCAN+rVV10 single point with band energies (12 atoms, 384 k-points, bands at 214 k-points, spin-polarised): 67 s on 16 vCPUs (Intel Xeon).", "r²SCAN+rVV10 single point with density of states (12 atoms, 64 k-points, 512-point k-mesh for the density of states, spin-polarised): 26 s on 16 vCPUs (Intel Xeon).", "r²SCAN+rVV10+SOC single point with density of states (12 atoms, 64 k-points, 512-point k-mesh for the density of states): 49 s on 16 vCPUs (Intel Xeon).", "Together these used 3.4 vCPU-hours."]}}